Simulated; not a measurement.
{"formula": "SrPdVO5", "space_group": "P-1", "property": "electric field gradients and quadrupole couplings", "method": {"name": "r²SCAN", "program": "dft", "known_error": "In our tests on 74 crystals, none a known magnet or with a U, 83 quadrupole couplings lay typically 10% from the measured ones, but small ones can be far off, and in four salts with nearly degenerate d orbitals Fe's Mössbauer splittings were mostly 1.6 to 3 times too large."}, "notes": ["The gradients are for atoms at rest. Vzz is the tensor's principal value of largest size. A coupling is the size of eQVzz/h, for the isotope's tabulated quadrupole moment Q (Stone, IAEA, INDC(NDS)-0833, 2021). A site's number counts its element's sites in the structure's order.", "The remaining notes are on the crystal's structure and ground state.", "r²SCAN can choose the wrong magnetic order, or give one to a crystal that really has none."], "caution": "Some of these results are doubtful; see the notes after them.", "structure": {"cell": {"a": 5.821, "b": 6.175, "c": 7.053, "alpha": 107.26, "beta": 97.96, "gamma": 111.49}, "sites": [["Sr", "2i", 0.3467, 0.6828, 0.2273], ["Pd", "1a", 0, 0, 0], ["Pd", "1b", 0, 0, 0.5], ["V", "2i", 0.3308, 0.661, 0.7399], ["O", "2i", 0.0578, 0.9042, 0.2374], ["O", "2i", 0.0991, 0.6717, 0.865], ["O", "2i", 0.2588, 0.3626, 0.576], ["O", "2i", 0.3739, 0.8514, 0.6096], ["O", "2i", 0.391, 0.255, 0.0688]], "relaxed_in": "r²SCAN", "starting_structure": "a calculated one from the Alexandria database"}, "values": {"sites": {"Sr": {"Vzz_1e21_V_per_m2": 5.12, "asymmetry": 0.23, "isotope": "87Sr", "quadrupole_coupling_size_MHz": 37.8, "highest_NQR_line_MHz": 6.27}, "Pd1": {"Vzz_1e21_V_per_m2": null}, "Pd2": {"Vzz_1e21_V_per_m2": null}, "V": {"Vzz_1e21_V_per_m2": 2.51, "asymmetry": 0.87, "isotope": "51V", "quadrupole_coupling_size_MHz": 3.15, "highest_NQR_line_MHz": 0.62}, "O1": {"Vzz_1e21_V_per_m2": 8.91, "asymmetry": 0.22, "isotope": "17O", "quadrupole_coupling_size_MHz": 5.51, "highest_NQR_line_MHz": 1.64}, "O2": {"Vzz_1e21_V_per_m2": 4.11, "asymmetry": 0.29, "isotope": "17O", "quadrupole_coupling_size_MHz": 2.54, "highest_NQR_line_MHz": 0.75}, "O3": {"Vzz_1e21_V_per_m2": 6.46, "asymmetry": 0.37, "isotope": "17O", "quadrupole_coupling_size_MHz": 4.0, "highest_NQR_line_MHz": 1.17}, "O4": {"Vzz_1e21_V_per_m2": -1.54, "asymmetry": 0.32, "isotope": "17O", "quadrupole_coupling_size_MHz": 0.952, "highest_NQR_line_MHz": 0.28}, "O5": {"Vzz_1e21_V_per_m2": 6.3, "asymmetry": 0.27, "isotope": "17O", "quadrupole_coupling_size_MHz": 3.9, "highest_NQR_line_MHz": 1.15}}}, "ground_state": {"method": "r²SCAN", "program": "dft", "energy_above_hull_meV_per_atom": 78, "magnetic_order": "antiferromagnetic"}, "notes_on_the_results": {"notes": ["In 10²¹ V/m², Vzz comes out as +3.91 (asymmetry 0.24) at Pd1 and −18.4 (asymmetry 0.24) at Pd2. That isn't given as a value, since it's what is left of large parts that cancel, on which our codes have disagreed.", "By Löwdin's projections, V's d orbitals hold 3.29 electrons, and dxy + dx²−y² − (dxz + dyz)/2 − dz² is +0.06, with z along the axis of Vzz. These counts move charge from anions to cations, so they compare only between sites with like neighbours, and to about 0.03 electron. A positive imbalance makes Vzz more positive, but uneven p orbitals, which aren't counted, often outweigh it.", "The gradients are those of the magnetic state, whose order, uneven filling of the orbitals or slight distortion can give a site a gradient or an asymmetry that the structure's symmetry forbids. Where it makes a site's atoms differ, the largest is given. Vzz runs from +7.96 to +8.91 at O1. An NQR line leaves out the hyperfine field of that order, which would split it.", "Where the asymmetry is near 1, Vzz's sign and axis say little.", "The remaining notes are on the crystal's structure and ground state.", "The crystal's relaxation began in space group C2/c with 16 atoms in the primitive cell, and didn't keep that symmetry.", "Against the structure on which the magnetic orders were first compared, the lowest one's relaxation strains the crystal by up to 5.7% and shifts atoms by up to 0.29 Å.", "Without a U, the gap in r²SCAN of a compound with moments on an open d shell can be several times too narrow."]}, "run_times": {"this_property": ["r²SCAN single point with electric field gradients (32 atoms, 256 k-points, spin-polarised): 5.9 min on 16 vCPUs (AMD EPYC).", "r²SCAN single point (32 atoms, 256 k-points, spin-polarised): 7.1 min on 16 vCPUs (AMD EPYC).", "Together these used 3.5 vCPU-hours."]}}